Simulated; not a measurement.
{"formula": "TlPuO", "space_group": "P4/nmm", "property": "plasma frequency and Fermi velocity", "method": {"name": "r²SCAN", "program": "The DFT code and BoltzTraP2 26.3.1", "known_error": "In our tests on 28 metals, its plasma frequencies missed the measured ones by 13% in the median and were mostly too high, most of all in the magnets Fe and FeSn, at 1.7 and 2.6 times the measured."}, "notes": ["BoltzTraP2 interpolated the bands from 1728 irreducible k-points. The sums over the Fermi surface are at 300 K, without spin–orbit coupling. The plasma frequency is Drude's, unscreened. All electrons are taken to have one mean free path λ, which isn't calculated. Correlations that make electrons heavier are left out.", "In reality an actinide's 5f bands are much changed by spin–orbit coupling and by correlation, which are left out, so these figures are only a rough guide wherever those bands reach the Fermi level.", "These are the figures of the magnetic order that is given, and can change much with that order.", "The remaining notes are on the crystal's structure and ground state.", "A partly filled 5f shell has several states in r²SCAN, and a calculation can end in one that is up to 0.1 eV per atom above the lowest, with another gap and another ranking of the magnetic orders. In our tests, r²SCAN's volumes for metals with moments on plutonium ran from 6% too small to 10% too large.", "The ground state's moments on plutonium are the spins alone, without the orbital moments that spin–orbit coupling brings. The real moments on plutonium, and their order, may be quite different, and in many such metals they vanish.", "DFT can miss strong correlation in the 5f bands of plutonium, so the real states at the Fermi level may be quite different.", "Without a U, r²SCAN can turn an insulating oxide or halide with moments into a metal.", "r²SCAN can give a metal moments that are too large, or that the real one lacks, and can choose the wrong order."], "caution": "The crystal's structure or ground state is in some doubt; see the notes after the results.", "values": {"plasma_frequency_eV": 3.05, "rms_fermi_velocity_1e5_m_per_s": 2.91, "resistivity_times_mean_free_path_1e-16_ohm_m2": 21.5, "lowest_plasma_frequency_eV": 1.59, "highest_plasma_frequency_eV": 3.57, "resistivity_times_mean_free_path_along_best_axis_1e-16_ohm_m2": 16.1, "resistivity_times_mean_free_path_along_worst_axis_1e-16_ohm_m2": 64.1, "spin_polarisation_of_current_percent": -22}, "structure": {"origin_choice": 2, "cell": {"a": 3.957, "c": 8.418}, "sites": [["Tl", "2c", 0.25, 0.25, 0.4008], ["Pu", "2c", 0.25, 0.25, 0.8572], ["O", "2a", 0.75, 0.25, 0]], "relaxed_in": "r²SCAN", "starting_structure": "a guess, made by putting other elements into another crystal's structure, and relaxing or resizing it with learned potentials"}, "ground_state": {"method": "r²SCAN", "program": "dft", "energy_above_hull_meV_per_atom": 1, "magnetic_order": "ferromagnetic", "kind_of_order_is_decided_in_this_method": false}, "notes_on_the_results": {"notes": ["The plasma frequency is 3.57 eV in the ab plane and 1.59 along c, with a root mean square of 3.05.", "The resistivity times λ is 16.1 × 10⁻¹⁶ Ω m² in the ab plane and 64.1 along c, with a harmonic mean of 21.5.", "The mean plasma frequency is 1.91 eV for the majority spin and 2.38 eV for the minority spin, which add in squares. In these sums the two spins have 0.77 and 0.16 states per eV and atom, with root-mean-square velocities of 2.00 and 5.47 × 10⁵ m/s. With one relaxation time, the current's spin polarisation is 22%, in favour of the minority spin.", "The remaining notes are on the crystal's structure and ground state.", "The magnetic order is undecided, since an order that lay near or below parallel spins in rougher runs has no final run on this structure."]}, "run_times": {"this_property": ["r²SCAN single point with band energies, 9 runs (6 atoms, 648 k-points, spin-polarised): from 41 s (bands at 273 k-points) to 89 s (bands at 115 k-points) on 16 vCPUs, summing to 10 min.", "BoltzTraP2, band interpolation and Boltzmann transport, 4 runs (6 atoms, 13 bands): from 9 s (273 irreducible k-points) to 21 s (1,728 irreducible k-points) on 4 vCPUs (AMD EPYC), summing to 50 s.", "Together these used 2.7 vCPU-hours."]}}